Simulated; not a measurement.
{"formula": "K2NaSmCl6", "space_group": "P2_1/c", "property": "effective masses", "method": {"name": "r²SCAN+rVV10 without spin–orbit coupling or phonons, as the bare bands' conductivity masses, averaged over each edge's carriers at 300 K", "program": "Our DFT code and BoltzTraP2 26.3.1"}, "notes": ["A carrier's mass is the harmonic mean over directions.", "The distance to the next band is the least at one k-point, among the states within 0.1 eV of the edge.", "A density-of-states mass gives the effective density of states at 300 K, and can lie under the conductivity mass where a band isn't parabolic.", "Real 4f levels, which are left out, can lie within the gap, and then take the place of a band edge.", "Coordinates of k are in the reciprocal axes of the conventional cell.", "The remaining notes are on the crystal's structure and ground state.", "Sm is calculated as trivalent, with its 4f electrons held in the core, so their moment and levels are left out. Its PAW file is pslibrary's, regenerated with an added f projector that was set by agreement with VASP.", "Sm's empty 4f level may really lie below the conduction band, and narrow the gap.", "The gap in r²SCAN+rVV10 is usually too narrow, unless a real 4f level lies inside it."], "caution": "Some of these results are doubtful; see the notes after them.", "values": {"electron_mass_mₑ": 14, "electron_masses_by_direction_mₑ": {"along b": 10, "at 11° from a": 14, "at 11° from the normal to the ab plane": 21}, "electron_density_of_states_mass_mₑ": 11, "effective_density_of_conduction_states_at_300_K_per_cm3": 9.3e+20, "conduction_bottom_at": "zone-boundary point k = (0.5, 0, 0)", "distance_to_the_next_conduction_band_eV": 0.0, "hole_mass_mₑ": 11, "hole_masses_by_direction_mₑ": {"at 14° from the normal to the ab plane": 6.2, "along b": 17, "at 14° from a": 22}, "hole_density_of_states_mass_mₑ": 11, "effective_density_of_valence_states_at_300_K_per_cm3": 9.2e+20, "valence_top_at": "Γ", "distance_to_the_next_valence_band_eV": 0.0}, "structure": {"cell": {"a": 7.13, "b": 7.614, "c": 12.443, "beta": 123.88}, "sites": [["K", "4e", 0.2195, 0.0791, 0.7478], ["Na", "2a", 0, 0, 0], ["Sm", "2d", 0.5, 0, 0.5], ["Cl", "4e", 0.1391, 0.1908, 0.4465], ["Cl", "4e", 0.2592, 0.7013, 0.4441], ["Cl", "4e", 0.3613, 0.0319, 0.2511]], "relaxed_in": "r²SCAN+rVV10", "starting_structure": "a calculated one from the Alexandria database"}, "ground_state": {"method": "r²SCAN+rVV10", "program": "our DFT code", "energy_above_hull_meV_per_atom": 33, "magnetic_order_without_4f_moments": "none"}, "notes_on_the_results": {"on_the_method": {"known_error": "We have no test on bands as narrow as its electrons' and holes', whose masses depend strongly on the functional, and whose real carriers often hop as small polarons."}}, "run_times": {"this_property": ["Our DFT code, r²SCAN+rVV10 single point with band energies, 5 runs (20 atoms, 24 k-points): from 11 s (bands at 33 k-points) to 51 s (bands at 320 k-points) on 16 vCPUs (Intel Xeon), summing to 3.0 min.", "BoltzTraP2, band interpolation and Boltzmann transport (20 atoms, 20 bands, 391 irreducible k-points): 6 s on 4 vCPUs (AMD EPYC).", "Together these used 49 vCPU-minutes."]}}